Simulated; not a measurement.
{"formula": "VRhB3", "space_group": "Cmcm", "property": "plasma frequency and Fermi velocity", "method": {"name": "r²SCAN", "program": "The DFT code and BoltzTraP2 26.3.1", "known_error": "In our tests on 28 metals, its plasma frequencies missed the measured ones by 13% in the median and were mostly too high, most of all in the magnets Fe and FeSn, at 1.7 and 2.6 times the measured."}, "notes": ["BoltzTraP2 interpolated the bands from 422 irreducible k-points. The sums over the Fermi surface are at 300 K, without spin–orbit coupling. The plasma frequency is Drude's, unscreened. All electrons are taken to have one mean free path λ, which isn't calculated. Correlations that make electrons heavier are left out."], "values": {"plasma_frequency_eV": 3.77, "rms_fermi_velocity_1e5_m_per_s": 3.87, "resistivity_times_mean_free_path_1e-16_ohm_m2": 14.8, "lowest_plasma_frequency_eV": 2.88, "highest_plasma_frequency_eV": 4.21, "resistivity_times_mean_free_path_along_best_axis_1e-16_ohm_m2": 11.7, "resistivity_times_mean_free_path_along_worst_axis_1e-16_ohm_m2": 28.6}, "structure": {"cell": {"a": 3.128, "b": 18.052, "c": 3.046}, "sites": [["V", "4c", 0, 0.0709, 0.25], ["Rh", "4c", 0, 0.7993, 0.25], ["B", "4c", 0, 0.3811, 0.25], ["B", "4c", 0, 0.4764, 0.25], ["B", "4c", 0, 0.6729, 0.25]], "relaxed_in": "r²SCAN", "starting_structure": "a calculated one from the Open Quantum Materials Database"}, "ground_state": {"method": "r²SCAN", "program": "dft", "energy_above_hull_meV_per_atom": 48, "magnetic_order": "none"}, "notes_on_the_results": {"notes": ["The plasma frequency is 4.21 eV along a, 4.08 along c and 2.88 along b, with a root mean square of 3.77. On their own k-mesh, these sums have 0.31 states per eV and atom at the Fermi level.", "The resistivity times λ is 11.7 × 10⁻¹⁶ Ω m² along a, 12.1 along c and 28.6 along b, with a harmonic mean of 14.8."]}, "run_times": {"this_property": ["r²SCAN single point with band energies, 3 runs (10 atoms, 640 k-points): from 7 s (bands at 320 k-points) to 9 s (bands at 422 k-points) on 16 vCPUs (AMD EPYC), summing to 24 s.", "BoltzTraP2, band interpolation and Boltzmann transport, 2 runs (10 atoms, 5 bands): 4 s (160 irreducible k-points) and 4 s (422 irreducible k-points) on 4 vCPUs (AMD EPYC).", "Together these used 6.9 vCPU-minutes."]}}